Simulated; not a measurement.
{"formula": "Y2MnF8", "space_group": "C2/m", "property": "magnetocrystalline anisotropy and orbital moments", "method": {"name": "r²SCAN with spin–orbit coupling, in the projected form, by second variation", "program": "dft", "known_error": "On insulators with first-row d³ or high-spin d⁵ ions in our tests, it missed the measured anisotropy by up to 0.35 meV per magnetic atom. On eight of those in the DFT code, second variation missed by up to 0.13 meV, which was half of that crystal's measured value, and gave the wrong sign for one with a tiny anisotropy. r²SCAN has no unique form for spins that can tilt. On 60 random magnets with small cells, in the DFT code but with older PAW data and coarser k-meshes, the spin–orbit part in its multicollinear form, which we trust less, differed from the projected form's by a median of 21%, and had the other sign for 6. In the projected form, second variation came within 10% of self-consistent runs for 56 of the 58 of those that had both."}, "notes": ["Spin–orbit coupling is added to the collinear state by second variation. In r²SCAN the spin moments within atomic spheres are Mn ±4.37 μB. This calculation leaves out the U, so its moments and gap differ from the ground state's. Without spin–orbit coupling, and on a rough k-mesh, the gap is about 4.8 eV.", "The anisotropy is for 0 K, and includes the dipolar energy.", "The remaining notes are on the crystal's structure and ground state.", "In our tests on five chlorides and bromides, the gap in r²SCAN with a U was up to 1.5 eV too narrow. We have tested no fluoride, whose gap may be several eV too narrow.", "r²SCAN+U can choose the wrong magnetic order, or give one to a crystal that really has none."], "caution": "Some of these results are doubtful; see the notes after them.", "values": {"anisotropy_constant_MJ_per_m3": 0.0061, "anisotropy_energy_meV_per_magnetic_atom": 0.005, "easy_axis": "[0.05 0.02 1]", "hard_axis": "[0 1 −0.01]", "direction_is_clear_of_the_known_error": false}, "structure": {"cell": {"a": 14.352, "b": 3.612, "c": 5.321, "beta": 109.79}, "sites": [["Y", "4i", 0.3262, 0, 0.317], ["Mn", "2a", 0, 0, 0], ["F", "4i", 0.0936, 0, 0.4305], ["F", "4i", 0.1773, 0, 0.9619], ["F", "4i", 0.2813, 0, 0.676], ["F", "4i", 0.4596, 0, 0.1814]], "relaxed_in": "r²SCAN+U (U = 1.7 eV on Mn)", "starting_structure": "a calculated one from the Alexandria database"}, "ground_state": {"method": "r²SCAN+U", "program": "dft", "energy_above_hull_meV_per_atom": 47, "magnetic_order": "antiferromagnetic"}, "notes_on_the_results": {"notes": ["In the calculated order, spins are opposed in all of the Mn–Mn pairs at 3.61 Å. The real crystal's pattern can be another.", "The easiest direction comes out as [0.05 0.02 1]. Spins along [1 −0.02 0.60] cost 0.0050 meV per magnetic atom more, and along [0 1 −0.01], the hardest, 0.0573. The barrier between the first two is K = 0.0061 MJ/m³. K is less than semilocal functionals usually miss by in an insulator, so which direction is easier isn't settled. The order has less symmetry than the crystal, and this is for the domain whose spins are reversed by the shortest step along [110] and kept by that along [1 −1 0].", "In meV per magnetic atom, the energy along [1 −0.02 0.60] less that along [0.05 0.02 1] is made of +0.0077 from spin–orbit coupling in second variation and −0.0028 from the dipolar fields between the atoms (without a sample's shape). Half the change in each element's spin–orbit energy is Y −0.0006, Mn +0.0165, F −0.0074. That splits what two elements cause together equally between them, and would add up to the first part if second order were exact.", "Orbital moments projected on orthogonalised (Löwdin) atomic orbitals are all under 0.002 μB.", "The dipolar part is summed over the spin density of the run without spin–orbit coupling. It leaves out each atom's field on itself, taking an atom to be all the points that lie nearest to it. With touching spheres as the atoms, it would be −0.0154 meV per magnetic atom, in place of −0.0028.", "In its projected form, r²SCAN sees the spin density only along the direction that is being tested, so a tilt of the spins away from that direction has no exchange field.", "The finest k-mesh has 384 points, with a smearing of 0.05 eV. The directions are compared by their free energies at that smearing. The PAW data and the cutoff, of 627 eV, are the defaults of the DFT code."]}, "run_times": {"this_property": ["r²SCAN single point (22 atoms, 48 k-points, spin-polarised): 53 s on 4 vCPUs (Intel Xeon).", "NumPy and SciPy, dipolar sum over the spin density: 25 s on 4 vCPUs (Intel Xeon).", "r²SCAN single point with force-theorem magnetic anisotropy, continued from the converged state (22 atoms, 48 k-points, 384-point k-mesh for the non-self-consistent bands, spin-polarised): 12 min on 4 vCPUs (Intel Xeon).", "Together these used 51 vCPU-minutes."]}}